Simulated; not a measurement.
{"formula": "CoCrTeO6", "space_group": "P-31c", "property": "phonon spectrum", "method": {"name": "harmonic phonons by finite displacements in r²SCAN+U", "program": "Our DFT code for the forces and phonopy 4.13 for the interpolation, with our own scripts for the force constants and sums", "known_error": "In our tests of r²SCAN, 11 of 136 crystals with a measured structure had an imaginary mode, and in 7 crystals whose lowest mode was at 20i to 73i cm⁻¹, VASP's lay within 9 cm⁻¹ of it."}, "notes": ["The force constants are from frozen waves at 4 distinct wavevectors, on a superlattice that is at least 10 Å across.", "The electrons are smeared by 0.15 eV, which weakens any anomaly that comes from the Fermi surface.", "The zone's boundary is listed only where a wave doubles the cell.", "The forces are those of its calculated ferrimagnetic order at 0 K.", "r²SCAN can invent an imaginary mode in a magnetic metal: in our test it gave a stable ferromagnet (hcp Co) a large one, in two programs.", "The k-points can move a metal's low modes far: in our tests a denser mesh raised one by half in one metal, and made a large imaginary one real in another.", "The dispersion's lines are in the reciprocal axes of the conventional cell, and run from Γ up to the wave that doubles the primitive cell. A point with * is interpolated, which is least sure for the lowest branches, and can make a real mode imaginary.", "A negative frequency is an imaginary one.", "The values leave out spin–orbit coupling.", "The remaining notes are on the crystal's structure and ground state.", "r²SCAN+U can choose the wrong magnetic order, or give one to a crystal that really has none."], "caution": "Some of these results are doubtful; see the notes after them.", "structure": {"cell": {"a": 5.023, "c": 8.816}, "sites": [["Co", "2b", 0, 0, 0], ["Cr", "2c", "1/3", "2/3", 0.25], ["Te", "2d", "2/3", "1/3", 0.25], ["O", "12i", -0.001, 0.352, 0.633]], "relaxed_in": "r²SCAN+U (U = 2.3 eV on Co and 1 eV on Cr)", "starting_structure": "a calculated one from the Alexandria database"}, "values": {"has_imaginary_modes": true, "most_imaginary_frequency_cm-1": -217, "most_imaginary_at": "M", "highest_frequency_cm-1": 679, "optical_frequencies_at_gamma_cm-1": [89, 89, 144, 155, 155, 172, 172, 176, 183, 183, 185, 211, 211, 238, 238, 306, 327, 327, 329, 346, 346, 348, 348, 355, 355, 384, 414, 422, 422, 436, 436, 509, 509, 519, 519, 534, 537, 538, 549, 572, 572, 592, 592, 598, 630, 655, 655, 667, 672, 676, 676], "frequencies_at_zone_boundary_cm-1": {"M": [-217, -152, 104, 112, 119, 126, 127, 139, 147, 164, 172, 180, 189, 191, 200, 219, 248, 256, 270, 281, 320, 321, 329, 331, 346, 352, 372, 374, 386, 410, 415, 423, 445, 460, 470, 482, 487, 500, 512, 522, 544, 553, 576, 600, 602, 603, 606, 618, 661, 663, 667, 672, 675, 679], "L": [-180, -180, 117, 117, 121, 121, 134, 134, 155, 155, 178, 178, 188, 188, 207, 207, 248, 248, 286, 286, 322, 322, 331, 331, 343, 343, 370, 370, 398, 398, 414, 414, 460, 460, 478, 478, 494, 494, 518, 518, 545, 545, 585, 585, 594, 594, 624, 624, 658, 658, 672, 672, 677, 677], "A": [58, 58, 58, 58, 97, 97, 175, 175, 180, 180, 182, 182, 182, 182, 211, 211, 211, 211, 315, 315, 335, 335, 335, 335, 352, 352, 352, 352, 401, 401, 429, 429, 429, 429, 515, 515, 515, 515, 540, 540, 544, 544, 579, 579, 579, 579, 608, 608, 667, 667, 667, 667, 671, 671]}, "dispersion_cm-1": {"(ζ, 0, 0)": {"ζ = 0": [0, 0, 0, 89, 89, 144, 155, 155, 172, 172, 176, 183, 183, 185, 211, 211, 238, 238, 306, 327, 327, 329, 346, 346, 348, 348, 355, 355, 384, 414, 422, 422, 436, 436, 509, 509, 519, 519, 534, 537, 538, 549, 572, 572, 592, 592, 598, 630, 655, 655, 667, 672, 676, 676], "ζ = 1/4*": [-108, -82, 72, 77, 121, 121, 128, 142, 163, 169, 170, 182, 186, 193, 203, 215, 219, 257, 275, 284, 319, 332, 341, 346, 347, 356, 367, 368, 394, 409, 413, 428, 435, 444, 493, 498, 503, 504, 524, 529, 545, 554, 575, 586, 594, 598, 599, 627, 658, 660, 669, 671, 674, 677], "ζ = 1/2": [-217, -152, 104, 112, 119, 126, 127, 139, 147, 164, 172, 180, 189, 191, 200, 219, 248, 256, 270, 281, 320, 321, 329, 331, 346, 352, 372, 374, 386, 410, 415, 423, 445, 460, 470, 482, 487, 500, 512, 522, 544, 553, 576, 600, 602, 603, 606, 618, 661, 663, 667, 672, 675, 679]}, "(ζ, ζ, 0)": {"ζ = 0": [0, 0, 0, 89, 89, 144, 155, 155, 172, 172, 176, 183, 183, 185, 211, 211, 238, 238, 306, 327, 327, 329, 346, 346, 348, 348, 355, 355, 384, 414, 422, 422, 436, 436, 509, 509, 519, 519, 534, 537, 538, 549, 572, 572, 592, 592, 598, 630, 655, 655, 667, 672, 676, 676], "ζ = 1/3*": [-132, -132, -98, -82, 130, 130, 144, 144, 151, 157, 164, 164, 204, 204, 211, 211, 240, 242, 289, 289, 311, 311, 323, 323, 349, 357, 363, 363, 379, 407, 428, 432, 446, 446, 472, 472, 493, 504, 506, 506, 545, 545, 593, 593, 595, 611, 611, 617, 663, 663, 667, 674, 678, 678], "ζ = 1/2": [-217, -152, 104, 112, 119, 126, 127, 139, 147, 164, 172, 180, 189, 191, 200, 219, 248, 256, 270, 281, 320, 321, 329, 331, 346, 352, 372, 374, 386, 410, 415, 423, 445, 460, 470, 482, 487, 500, 512, 522, 544, 553, 576, 600, 602, 603, 606, 618, 661, 663, 667, 672, 675, 679]}, "(0, 0, ζ)": {"ζ = 0": [0, 0, 0, 89, 89, 144, 155, 155, 172, 172, 176, 183, 183, 185, 211, 211, 238, 238, 306, 327, 327, 329, 346, 346, 348, 348, 355, 355, 384, 414, 422, 422, 436, 436, 509, 509, 519, 519, 534, 537, 538, 549, 572, 572, 592, 592, 598, 630, 655, 655, 667, 672, 676, 676], "ζ = 1/4*": [30, 30, 51, 80, 80, 131, 164, 164, 170, 175, 181, 182, 185, 185, 208, 208, 228, 228, 308, 324, 329, 329, 342, 342, 350, 350, 355, 355, 390, 410, 424, 424, 434, 434, 511, 511, 518, 518, 537, 537, 542, 547, 574, 574, 588, 588, 600, 623, 659, 659, 669, 672, 674, 674], "ζ = 1/2": [58, 58, 58, 58, 97, 97, 175, 175, 180, 180, 182, 182, 182, 182, 211, 211, 211, 211, 315, 315, 335, 335, 335, 335, 352, 352, 352, 352, 401, 401, 429, 429, 429, 429, 515, 515, 515, 515, 540, 540, 544, 544, 579, 579, 579, 579, 608, 608, 667, 667, 667, 667, 671, 671]}}, "density_of_states": {"bin_width_cm-1": 40, "percent_of_modes": [0, 2, 3, 7, 10, 5, 4, 4, 10, 5, 6, 5, 8, 6, 7, 5, 11], "percent_imaginary": 3.9}, "mean_frequency_cm-1": null, "zero_point_energy_meV_per_atom": null, "vibrational_entropy_J_per_K_mol_atoms": null, "isochoric_heat_capacity_J_per_K_mol_atoms": null}, "ground_state": {"method": "r²SCAN+U", "program": "our DFT code", "energy_above_hull_meV_per_atom": 72, "magnetic_order": "ferrimagnetic"}, "notes_on_the_results": {"notes": ["The imaginary modes weren't calculated again with more k-points, although too few can make one where the bands are steep.", "There are imaginary modes at 2 of the 4 wavevectors that were calculated. The lowest calculated mode is 217i cm⁻¹ at M. It has 54% of its kinetic energy on O, 23% on Te and 23% on Cr, and moves the atoms mostly perpendicular to c. O moves furthest. So the crystal, as calculated, would distort at 0 K, unless zero-point motion prevents it. Heat can make such a structure stable, which harmonic phonons can't show.", "The sums over the modes don't count as values, since they need every mode to be real. With every imaginary mode, which is 3.9% of all, taken as a real one of the same size, the sums over the zone give a mean frequency of 378 cm⁻¹, a zero-point energy of 70.3 meV per atom, and at 298 K an entropy of 17.9 and a heat capacity of 18.6 J/(K·mol of atoms). The lowest gap in the spectrum runs from 554 to 572 cm⁻¹.", "It's calculated as a metal, without LO–TO splitting, so if the real crystal has a gap, the top of each band of modes may be too low.", "The remaining notes are on the crystal's structure and ground state.", "The Co and Cr ions lie on a symmetry axis and, by a rough count from the net moment, may have their d level partly filled, and no run started from a Jahn–Teller distortion that alternates from ion to ion. So r²SCAN+U could have missed a gap that needs such a distortion, or an order of the orbitals or charges.", "The crystal comes out as a metal with its U, which suits insulators: a U favours moments, and an order of charges or orbitals that would open a gap can be missed."]}, "run_times": {"this_property": ["Our DFT code, r²SCAN+U single point, 48 runs (spin-polarised): from 12 s (18 atoms, 384 k-points) to 9.0 min (36 atoms, 192 k-points) on 16 vCPUs, summing to 3.4 h.", "phonopy, phonon spectrum and thermal properties from given force constants (18 atoms): 2 s on 4 vCPUs (AMD EPYC).", "phonopy, phonon density of states from given force constants (18 atoms): 2 s on 4 vCPUs (AMD EPYC).", "phonopy, phonon dispersion from given force constants (18 atoms): 2 s on 4 vCPUs (AMD EPYC).", "Together these used 54 vCPU-hours."]}}